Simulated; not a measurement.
{"formula": "Rb2NaPuCl6", "space_group": "P2_1/c", "property": "magnetic ground state among collinear orders", "method": {"name": "r²SCAN+rVV10", "program": "dft", "known_error": "On compounds of Ce, Yb and the actinides in our tests, it told rightly whether a magnet has a net moment or is an antiferromagnet in 29 of 41, and gave moments to 30 of 43 that have no magnetic order."}, "notes": ["The moments are spins alone, and a site's is that within a sphere whose radius is about 0.4 of its atom's shortest bond.", "The values with spin–orbit coupling rest on a further run, with no atom moved and the spins started along c. All the others leave it out. A small change in an actinide's spin doesn't show that the coupling matters little.", "A partly filled 5f shell has several states in r²SCAN, and a calculation can end in one that is up to 0.1 eV per atom above the lowest, with another gap and another ranking of the magnetic orders.", "The moments on plutonium are the spins alone, without the orbital moment, which opposes the spin and is usually as large or larger. The real moments on plutonium, and their order, may be quite different, or they may vanish. With five 5f electrons plutonium's real moment is about 1 μB at most, and with six it is zero, so a larger spin here doesn't mean a larger real moment.", "r²SCAN puts the filled 5f levels of plutonium too high and the empty ones too low, so the real gap may be much wider than r²SCAN's, as it was by 1.5 to 2 eV in our tests of three dioxides.", "With spin–orbit coupling a gap in r²SCAN+rVV10 is usually too narrow, so it needn't be nearer the real one than the gap without."], "caution": "Some of these results are doubtful; see the notes after them.", "values": {"magnetic_order": "ferromagnetic", "kind_of_order_is_decided_in_this_method": false, "net_moment_μB_per_formula_unit": 5.0, "magnetisation_T": 0.2, "site_moments_μB": {"Pu": 4.7}, "with_spin_orbit": {"sizes_of_spin_moments_μB": {"Pu": 4.54}, "net_spin_moment_μB_per_formula_unit": 4.86}, "without_it_on_the_same_k_points": {"sizes_of_spin_moments_μB": {"Pu": 4.7}, "net_spin_moment_μB_per_formula_unit": 5.0}, "list_of_orders": [{"order": "parallel spins", "energy_meV_per_magnetic_atom": 0}, {"order": "spins opposed in none of the Pu–Pu pairs at 7.31 Å and half at 7.49 Å", "energy_meV_per_magnetic_atom": 0.1}, {"order": "spins opposed in all of the Pu–Pu pairs at 7.31 Å and all at 7.49 Å", "energy_meV_per_magnetic_atom": 0.1}, {"order": "spins opposed in all of the Pu–Pu pairs at 7.31 Å and none at 7.49 Å", "energy_meV_per_magnetic_atom": 0.2}]}, "structure": {"cell": {"a": 7.314, "b": 7.662, "c": 12.868, "beta": 124.17}, "sites": [["Rb", "4e", 0.2307, 0.063, 0.7499], ["Na", "2a", 0, 0, 0], ["Pu", "2d", 0.5, 0, 0.5], ["Cl", "4e", 0.1587, 0.1974, 0.4594], ["Cl", "4e", 0.2673, 0.7043, 0.4616], ["Cl", "4e", 0.3254, 0.0145, 0.2495]], "relaxed_in": "r²SCAN+rVV10", "starting_structure": "a calculated one from the Alexandria database"}, "ground_state": {"method": "r²SCAN+rVV10", "program": "dft", "energy_above_hull_meV_per_atom": 26}, "notes_on_the_results": {"notes": ["By their coarse meshes of k-points, the list's energies can be several meV off.", "The magnetic order is undecided, since the lowest states are too close to rank with confidence. One of them has opposed spins and no net moment, and the values are for another.", "This is the lowest state found from seven collinear starts. The list's distances and energies, per Pu, are from rougher runs with fewer k-points, on the structure relaxed from parallel spins. With the two compared states relaxed and with the full k-points, the best other state (spins opposed in none of the pairs at 7.31 Å and all at 7.49 Å) lies 0.1 meV per Pu higher. The list leaves out further states, from +1.9 up."]}}